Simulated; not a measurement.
{"formula": "Rb3Nb2AsSe11", "space_group": "Cc", "property": "spin–orbit splittings at the band edges", "method": {"name": "r²SCAN with spin–orbit coupling", "program": "dft", "known_error": "In our tests on 11 semiconductors with no atom heavier than tellurium, r²SCAN's split-off energies were typically 5% under the measured ones (in Carrier and Wei, arXiv:cond-mat/0403409), while its gaps are usually too narrow, and its spin splittings have had only one test against measurement (Sakano et al., arXiv:1205.3005)."}, "notes": ["The bands, and so the gap, were made self-consistent with spin–orbit coupling, with no atom moved.", "Coordinates of k are in the reciprocal axes of the conventional cell.", "The remaining notes are on the crystal's structure and ground state.", "The gap in r²SCAN+rVV10 is typically 20 to 30% too narrow, by our tests."], "structure": {"cell": {"a": 15.099, "b": 13.216, "c": 10.045, "beta": 99.97}, "sites": [["Rb", "4a", 0, 0.0676, 0], ["Rb", "4a", 0.1114, 0.4211, 0.7562], ["Rb", "4a", 0.2482, 0.0783, 0.6703], ["Nb", "4a", 0.1993, 0.2283, 0.2735], ["Nb", "4a", 0.3822, 0.2957, 0.0871], ["As", "4a", 0.4641, 0.1577, 0.8219], ["Se", "4a", 0.0334, 0.168, 0.6738], ["Se", "4a", 0.0882, 0.3101, 0.0775], ["Se", "4a", 0.1176, 0.343, 0.4311], ["Se", "4a", 0.1298, 0.0792, 0.3315], ["Se", "4a", 0.2028, 0.2056, 0.0145], ["Se", "4a", 0.296, 0.4635, 0.0263], ["Se", "4a", 0.3052, 0.4059, 0.2493], ["Se", "4a", 0.3307, 0.2514, 0.4792], ["Se", "4a", 0.3679, 0.1613, 0.2927], ["Se", "4a", 0.3948, 0.3198, 0.8294], ["Se", "4a", 0.3943, 0.1, 0.0102]], "relaxed_in": "r²SCAN+rVV10", "starting_structure": "a measured one from the Crystallography Open Database"}, "values": {"r²SCAN_gap_without_the_coupling_eV": 1.44, "r²SCAN_gap_with_the_coupling_eV": 1.42, "valence_top_at": "near k = (0.33, 0, 0.25)", "conduction_bottom_at": "near k = (0.88, 0.02, −0.55)", "valence_spin_splitting_meV": 20, "conduction_spin_splitting_meV": 2}, "ground_state": {"method": "r²SCAN+rVV10", "program": "dft", "energy_above_hull_meV_per_atom": 0, "magnetic_order": "none"}, "notes_on_the_results": {"notes": ["Without the coupling, neither edge is a threefold level that lies clear of the other bands, so no split-off energy is given.", "Spins at the valence edge: the band's two branches lie 20 meV apart. The edge lies 0.193 Å⁻¹ from the zone-boundary point k = (0, 0, 0.5), where time reversal makes them meet, and 77 meV higher than the band there. That is more than the splitting, so the edge has been moved by something else, and no linear coefficient describes it. Close to that point the band's branches part by 2αk, with α of 0.49 eV Å roughly along [1 0 −3], 0.16 along [1 0 1], and next to nothing at right angles to both, which doesn't count as the edge's.", "Spins at the conduction edge: the band's two branches lie 1.7 meV apart. The edge lies 0.068 Å⁻¹ from the zone-boundary point k = (1, 0, −0.5), where time reversal makes them meet, and 10 meV lower than the band there. That is more than the splitting, so the edge has been moved by something else, and no linear coefficient describes it."]}, "run_times": {"this_property": ["r²SCAN single point (34 atoms, 12 k-points): 32 s on 4 vCPUs (AMD EPYC).", "r²SCAN single point (34 atoms, 45 k-points): 43 s on 16 vCPUs (AMD EPYC).", "r²SCAN single point with band energies, 3 runs (34 atoms, 12 k-points): from 1.8 min (bands at 51 k-points) to 2.5 min (bands at 47 k-points) on 16 vCPUs, summing to 6.2 min.", "r²SCAN+SOC single point with band energies (34 atoms, 12 k-points, with a search for the band edges over many further k-points): 7.8 min on 16 vCPUs (Intel Xeon).", "Together these used 4.0 vCPU-hours."]}}